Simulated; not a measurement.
{"property": "binding energies and charge levels of a defect pair", "host": "zinc-blende CdTe", "formula": "CdTe", "space_group": "F-43m", "defect": "Na on a site of Cd next to Na on a site of Cd", "symbol": "Na_Cd–Na_Cd", "method": "The defects' values and the gaps are calculated by DFT, and not measured. The main ones are the hybrid HSE06's, with r²SCAN's beside them where those were obtained. The program is the DFT code (and for some runs version 0.2.0), a plane-wave PAW code, at 420 eV, with one mean-value k-point in each supercell. In every functional the cell is held at r²SCAN's lattice, and the host's sites and the distances between them are r²SCAN's. At each charge r²SCAN relaxed many starts in the small cell (sites, bonds made or broken, spins and random moves), and the best of those in the main cell. HSE06 then relaxed the best few at the charges that might be stable, with further starts where a carrier might settle on one atom. Charged cells have Kumagai and Oba's correction (Phys. Rev. B 89, 195205), by our own code, with the static permittivity. Band edges are the perfect crystal's in the same functional, a hybrid's from a coarse mesh plus r²SCAN's change to a fine one, and they aren't shifted to the measured gap. As a check of the size, r²SCAN's lowest structures were relaxed again in the large cell. There is no spin–orbit coupling, dispersion term or vibrational energy. Each run's spin is collinear and fixed. Open shells with no net spin were tried only on dangling bonds in a covalent crystal, or where some moments had turned over by themselves. Holes on separate anions were mostly tried only with parallel spins, so their net spin is undecided.", "known_error": "Against 60 measured levels of pairs, most of them in Si and none a deep one in an oxide, this method's HSE06 missed by 0.09 eV on average and by at most 0.42, so close levels or spins may be in the wrong order, and 14 of the 60 came out metastable or at or beyond a band's edge. Against 18 measured binding energies HSE06 missed by 0.21 eV on average and by at most 0.74, nearly always binding too strongly. Other functionals' values weren't checked against measurements. Levels in wide-gap oxides and nitrides are probably less sure, since they move with the share of exact exchange. The large cell moved about 95% of r²SCAN's levels and bindings by 0.09 eV or less, though it tends to move a layered host's further. Searching 61 defects again, with three times the random moves, found a lower state in HSE06 for 5 of them, by 0.2 to 0.5 eV, and at 7 of 183 stable charges.", "definitions": "The two parts are nearest neighbours of their kinds of site, and an interstitial lies beside its partner or on an atom beside it. A binding energy is the separate parts' energy less the pair's, so it's positive where they attract. At a fixed charge the parts share it in the cheapest way that their counted states allow, which may leave a hole (h⁺) or an electron (e⁻) to the crystal. At a given Fermi level each has its own stable charge, and electrons come and go at that level. A neutral defect is the lowest of its neutral state and its charged ones with their carriers given to the crystal, at the band's edge or self-trapped. Each charge has the lowest sites, shape and spin that were found for it, so a level may join states on unlike sites. Levels are thermodynamic. Stable charges, structures and unlabelled values are HSE06's. A level at or just beyond an edge is of a localised state, and may lie inside the real gap, above all where HSE06's is too narrow. Another functional's values are for the same charges, from its own valence band, and may lie outside its own gap. They're left out where no such state was obtained in it, or its lowest isn't counted. A state isn't counted if a carrier has over 30% of its weight spread on the far half of the atoms, so shallow, hydrogen-like levels are missing, and such a donor or acceptor shows as charged across the gap. Nor is one in which the host breaks down at an extreme charge, by joining its anions with more holes than the parts bring or by further atoms leaving their sites, though most that have a milder charge's shape do count, as do most pairs with v_O at +2. Such states weren't searched in full. A state's energy is its cell's less the perfect cell's, with its electrons exchanged at the valence band's top and no reservoir for its atoms. Its nearest atoms are in Å from its middle. An atom's moment is the spin in its share of the cell, which can be a neighbour's dangling bond's. A small v is a vacancy.", "notes_with_values_in_HSE06_unless_they_name_another_method": ["Some of these results are doubtful; see the notes after them."], "band_gap_eV": {"HSE06": 1.51, "r2SCAN": 1.17}, "binding_energies": {"at_fixed_charge": [{"reaction": "Na_Cd(-1) + Na_Cd(-1) + 2 h⁺ → Na_Cd–Na_Cd(0)", "binding_eV": {"HSE06": 0.9}}, {"reaction": "Na_Cd(-1) + Na_Cd(-1) → Na_Cd–Na_Cd(-2)", "binding_eV": {"HSE06": -0.33, "r2SCAN": -0.32, "r2SCAN_in_the_large_cell": -0.33}}], "by_fermi_level_in_HSE06": [{"fermi_level": "the valence band's top", "reaction": "Na_Cd(-1) + Na_Cd(-1) → Na_Cd–Na_Cd(0) + 2 e⁻", "binding_eV": {"HSE06": 0.9}}, {"fermi_level": "mid-gap", "reaction": "Na_Cd(-1) + Na_Cd(-1) → Na_Cd–Na_Cd(-2)", "binding_eV": {"HSE06": -0.33}}, {"fermi_level": "the conduction band's bottom", "reaction": "Na_Cd(-1) + Na_Cd(-1) → Na_Cd–Na_Cd(-2)", "binding_eV": {"HSE06": -0.33}}], "between_neutral_defects_in_HSE06": {"binding_eV": {"HSE06": 0.9}, "with_their_carriers_in_the_crystal": ["Na_Cd(-1)"]}}, "stable_charges_in_HSE06": [0, -2], "charge_transition_levels": [{"transition": "(0/-2)", "above_valence_band_eV": {"HSE06": 0.61, "r2SCAN": 0.36, "r2SCAN_in_the_large_cell": 0.36}, "below_conduction_band_in_HSE06_eV": 0.9}], "levels_of_metastable_charges_between": [{"transition": "(0/-1)", "above_valence_band_eV": {"HSE06": 0.82, "r2SCAN": 0.41}, "below_conduction_band_in_HSE06_eV": 0.69}, {"transition": "(-1/-2)", "above_valence_band_eV": {"HSE06": 0.41, "r2SCAN": 0.3}, "below_conduction_band_in_HSE06_eV": 1.11}], "parts_alone": {"Na_Cd": {"stable_charges_in_HSE06": [-1], "charge_transition_levels": []}}, "states": [{"method": "HSE06", "charge": 0, "stable_for_fermi_levels_eV": [0.0, 0.61], "net_spin_μB": 0, "structure": "One Na lies between the sites, with 6 Te at 3.11 to 3.80 Å, 2 Cd at 3.43 Å and 1 Na at 3.96 Å. One Na lies between the sites, with 6 Te at 2.96 to 3.70 Å, 3 Cd at 3.30 to 3.34 Å and 1 Na at 3.96 Å. A 4-fold site of Cd is empty, 2.54 Å from the Na and 2.05 Å from the Na. A 4-fold site of Cd is empty, 2.56 Å from the Na and 6.40 Å from the Na. The two empty sites are 4.64 Å apart. Those two atoms are 3.96 Å apart. Of the host's other atoms, these have drawn together: Te–Te from 4.64 to 2.77 Å. Of the host's other atoms, these have drawn apart: Cd–Te from 2.84 to 4.33 Å.", "energy_eV": {"HSE06": 13543.982}, "of_which_Kumagai_Oba_correction_eV": 0, "nearest_atoms": ["Na 0.49 0.69 -0.70", "Na 0.65 -2.10 2.10", "Te -2.29 3.29 -3.29", "Te -2.48 1.34 -1.34", "Te 1.04 3.87 -0.74", "Te 1.04 0.74 -3.87", "Te -2.25 -2.54 2.54", "Te 1.14 0.83 2.53", "Te 1.14 -2.53 -0.83", "Cd 2.76 -0.75 4.24", "Cd 2.76 -4.24 0.75", "Cd -0.78 -4.24 4.24", "Cd 2.82 -0.99 -2.56", "Cd 2.82 2.56 0.99", "Te 4.27 -2.56 2.56", "Te 1.05 -2.54 5.75", "Te 1.05 -5.75 2.54", "Te 4.30 0.71 -0.71", "Cd -0.14 5.95 -5.95"], "next_state_found": {"method": "HSE06", "higher_by_eV": {"HSE06": 0.08}, "net_spin_μB": 0, "structure": "One Na lies between the sites, with 6 Te at 3.02 to 3.79 Å and 3 Cd at 3.38 to 3.54 Å. One Na lies 0.56 Å from a 4-fold site of Cd, with 4 Te at 2.97 to 3.28 Å. A 4-fold site of Cd is empty, 2.14 Å from the Na and 4.08 Å from the Na. Those two atoms are 6.02 Å apart. Of the host's other atoms, these have drawn together: Te–Te from 4.64 to 2.76 Å. Of the host's other atoms, these have drawn apart: Cd–Te from 2.84 to 4.55 Å."}}, {"method": "HSE06", "charge": -1, "stable_for_fermi_levels_eV": null, "net_spin_μB": 1, "structure": "One Na lies on a 4-fold site of Cd, with 4 Te at 2.91 to 3.01 Å. One Na lies on a 4-fold site of Cd, with 4 Te at 2.97 to 3.12 Å. Those two atoms are 4.47 Å apart. Its largest moments, in μB, are 0.53 on Te and 0.12 on Te.", "energy_eV": {"HSE06": 13544.804}, "of_which_Kumagai_Oba_correction_eV": 0.158}, {"method": "HSE06", "charge": -2, "stable_for_fermi_levels_eV": [0.61, 1.51], "net_spin_μB": 0, "structure": "One Na lies on a 4-fold site of Cd, with 4 Te at 2.92 to 2.97 Å. One Na lies on a 4-fold site of Cd, with 4 Te at 2.92 to 2.97 Å. Those two atoms are 4.63 Å apart.", "energy_eV": {"HSE06": 13545.211}, "of_which_Kumagai_Oba_correction_eV": 0.503, "nearest_atoms": ["Na 1.64 0.00 1.63", "Na -1.64 0.00 -1.63", "Te 0.00 1.78 0.00", "Te 3.34 1.72 3.35", "Te 3.33 -1.73 -0.09", "Te -3.36 1.71 -3.35", "Te -3.36 -1.72 0.07", "Te 0.07 -1.72 -3.35", "Te -0.09 -1.72 3.33"], "next_state_found": {"method": "HSE06", "higher_by_eV": {"HSE06": 0.64}, "net_spin_μB": 0, "structure": "One Na lies between the sites, with 4 Te at 2.84 to 3.08 Å, 4 Cd at 3.40 Å and 1 Na at 3.71 Å. One Na lies on a 4-fold site of Cd, with 4 Te at 2.96 to 3.02 Å and 1 Na at 3.71 Å. A 4-fold site of Cd is empty, 2.81 Å from the Na and 6.52 Å from the Na. Those two atoms are 3.71 Å apart."}}], "search": {"charges_tried": [-4, -3, -2, -1, 0, 1, 2], "r2SCAN_relaxations_in_the_small_cell": 319, "r2SCAN_relaxations_in_the_main_cell": 26, "HSE06_relaxations": 22}, "host_crystal": {"lattice": "relaxed in r²SCAN", "primitive_cell_Å": ["3.2787 -3.2787 0.0000", "-3.2787 0.0000 -3.2787", "3.2787 3.2787 0.0000"], "atoms_Å": ["Cd 0.0000 0.0000 0.0000", "Te 1.6394 -1.6394 -1.6393"], "static_permittivity_in_r2SCAN_xx_yy_zz": [10.7, 10.7, 10.7], "supercells": {"small": {"atoms": 64, "nearest_image_Å": 13.1}, "main": {"atoms": 216, "nearest_image_Å": 19.7, "matrix": [[-3, -6, -3], [-3, 0, 3], [-3, 0, -3]], "k_point": [0.23, -0.23, -0.25]}, "large": {"atoms": 304, "nearest_image_Å": 24.1}}}, "notes_on_the_results": {"notes_with_values_in_HSE06_unless_they_name_another_method": ["For Na_Cd–Na_Cd(0), 6 of 8 relaxations in HSE06 gave no result, so a lower state may be missing.", "For Na_Cd–Na_Cd(+1), 2 of 2 relaxations in HSE06 gave no result, so a lower state may be missing.", "Na_Cd–Na_Cd(+2) has a state in which atoms of the host have joined or left their sites to take the further holes, which isn't counted. It would lie under the less positive charges for a Fermi level below 0.13 eV.", "For Na_Cd(0), 2 of 3 relaxations in HSE06 gave no result, so a lower state may be missing."]}, "run_times": ["search of many r²SCAN relaxations, four at a time, in the small cell, 9 runs (64 atoms): 1,320 to 4,872 s each on 16 vCPUs (AMD EPYC).", "r²SCAN relaxation, in the main cell, 27 runs: 7 to 51 s each on one H100.", "HSE06 band edges, in the primitive cell (2 atoms): 16 s on 32 vCPUs (AMD EPYC).", "r²SCAN band edges, in the primitive cell, 2 runs (2 atoms): 8 to 29 s each on 32 vCPUs (AMD EPYC).", "HSE06 relaxation, in the main cell, 15 runs: 29 to 140 s each on one H100.", "HSE06 relaxation, in the main cell, which ended unfinished, 8 runs: 228 to 348 s each on 16 vCPUs (AMD EPYC).", "HSE06 run in the DFT code that was repeated with more memory, which ended unfinished, 8 runs: 1,646 to 5,315 s each on 60 vCPUs (AMD EPYC, Intel Xeon).", "r²SCAN relaxation, in the large cell, 3 runs: 12 to 19 s each on one H100."]}